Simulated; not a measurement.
{"material": "amorphous Si₅₆B₄₄ oxide", "nominal_atomic_percent": {"B": 15.83, "O": 64.03, "Si": 20.14}, "how_its_cells_were_made": "The learned potential PET-MAD-S 1.6 cooled 6 melts of about 101 atoms (starting temperature 4300 to 4500 K) at 120 K/ps, with its pressure corrected to DFT's, to 45% of their starting temperature, and then to 300 K in a few ps. VASP, in r²SCAN+rVV10 without spin, then relaxed each glass's atoms and volume at 0 K. Springs kept the hot anions from pairing. So fast a quench leaves more disorder than a real glass has, and the composition may really crystallise or unmix.", "caution": "Some of these results are doubtful; see the notes after them.", "cells": 6, "density": {"method": "The volume that VASP's r²SCAN+rVV10 gave after the learned potential's quench.", "known_error": "It was 4% from the measured density (root mean square) in 45 oxide glasses and dense films.", "caution": "Some of these results are doubtful; see the notes after them.", "g_per_cm3": 2.06, "notes_on_the_results": {"caution": ["In cell 6, 12% of the volume lies over 2.2 Å from any atom, where another cell of this glass has 4%. Such holes can put the density, the conductivity and the dielectric constants far under a dense film's."]}}, "thermal_conductivity": {"method": "Calculated by the harmonic theory of Allen and Feldman, in r²SCAN+rVV10 without spin, by our plane-wave PAW DFT code. That relaxed each cell's atoms again at its volume, to 0.003 eV/Å, and found its force constants by perturbation theory, at 500 eV and Γ. They were interpolated to 4×4×4 wavevectors, with the long-ranged forces of the Born charges. A mode's diffusivity sums its couplings to the others by the heat flux, and we gave that sum's delta function a Gaussian's standard deviation of 1.7 to 1.8 meV, which is four spacings of the lower half of the modes. The modes have Bose–Einstein statistics, and the structure is frozen at every temperature. Anharmonicity, the long free paths of sound waves, any electrons' heat and a film's interfaces are left out.", "known_error": "It usually reads low, and it failed its check on films. For about 55 bulk oxide glasses at room temperature, it gave a median 0.8 of the measured value, and 0.65 to 1.1 for eight in ten. About a quarter of those were measured as diffusivities, which we multiplied by our own heat capacities. For 19 oxide and nitride films the median was 0.8 too, but that range was 0.5 to 1.6, and it predicted the changes between one laboratory's films no better than assuming none. In–Zn and In–Ga–Zn oxides read 0.45 to 0.75, and no oxide of Hf or Zr could be checked. Other temperatures are nearly unchecked, and the cold values can be much lower still, as Si₃N₄'s was at 100 K.", "numerical_tests": "In tests on three to fourteen oxide cells each, other k-points, a higher cutoff or HSE06 moved the value at 300 K by under 2%. Twice the atoms moved Al₂O₃'s by 2%, and SiO₂'s by −1 ± 8%. VASP's force constants, with our own sum, agreed within 3% in two cells.", "at_300_k_w_per_m_k": 0.745, "its_standard_error_over_the_cells": 0.03, "by_cell_at_300_k_w_per_m_k": {"1": 0.776, "2": 0.782, "3": 0.84, "4": 0.734, "5": 0.685, "6": 0.651}, "thermal_diffusivity_at_300_k_mm2_per_s": 0.461, "by_temperature_w_per_m_k": {"100 K": 0.374, "150 K": 0.51, "200 K": 0.61, "250 K": 0.686, "300 K": 0.745, "400 K": 0.831, "500 K": 0.889, "600 K": 0.929}}, "minimum_thermal_conductivity": {"method": "Cahill and Pohl's formula, for comparison, with the speeds of sound from Voigt's averages of VASP's r²SCAN+rVV10 elastic constants. For those a learned potential proposed how the ions follow a strain.", "known_error": "For about 75 oxides and nitrides, the value at 300 K was a median 1.0 times the measured one, and 0.7 to 1.6 for eight in ten. Such cells' Young's moduli average about a fifth under the measured ones, so the speeds are probably a tenth low.", "longitudinal_and_transverse_speeds_km_per_s": [4.84, 2.88], "at_300_k_w_per_m_k": 0.91, "at_high_temperature_w_per_m_k": 1.0}, "thermodynamics": {"method": "Our harmonic sums over the same r²SCAN+rVV10 modes of our DFT code, at constant volume.", "known_error": "They weren't checked against measurements. They leave out anharmonicity, expansion, the glass transition and the configurational entropy.", "heat_capacity_j_per_g_k": {"100 K": 0.294, "150 K": 0.443, "200 K": 0.573, "250 K": 0.687, "300 K": 0.785, "400 K": 0.943, "500 K": 1.06, "600 K": 1.14}, "vibrational_entropy_at_300_k_j_per_k_and_mole_of_atoms": 13.9, "zero_point_energy_mev_per_atom": 115.0}, "vibrations": {"method": "Our sums over the same harmonic r²SCAN+rVV10 modes and Allen–Feldman diffusivities of our DFT code, with the cells pooled. A participation ratio is 1 where all atoms share a mode's energy equally.", "known_error": "They weren't checked against measurements. In four cells of various glasses, VASP's wavenumbers agreed within about 5 cm⁻¹ (root mean square). So small a cell describes the lowest band poorly, and overstates a localised mode's participation ratio.", "columns": ["per cent of the modes", "their mean diffusivity in mm²/s", "per cent of the conductivity at 300 K", "their mean participation ratio at Γ", "per cent of the infrared intensity at Γ, by the Born charges of every cell"], "by_wavenumber_per_cm": {"0 to 100": [7.7, 0.748, 22.3, 0.45, 0.0], "100 to 200": [10.6, 0.603, 24.0, 0.42, 0.1], "200 to 300": [9.5, 0.533, 17.7, 0.41, 0.4], "300 to 400": [10.6, 0.44, 14.5, 0.43, 2.2], "400 to 500": [9.6, 0.333, 8.7, 0.42, 5.4], "500 to 600": [6.1, 0.235, 3.3, 0.34, 3.2], "600 to 700": [7.6, 0.271, 3.8, 0.25, 3.4], "700 to 800": [6.0, 0.312, 2.8, 0.29, 2.6], "800 to 900": [4.7, 0.161, 0.9, 0.22, 4.2], "900 to 1000": [4.9, 0.113, 0.5, 0.17, 7.0], "1000 to 1100": [5.1, 0.137, 0.4, 0.13, 17.2], "1100 to 1200": [6.2, 0.198, 0.6, 0.16, 16.0], "1200 to 1300": [2.2, 0.119, 0.1, 0.08, 7.8], "1300 to 1400": [5.2, 0.254, 0.3, 0.13, 20.7], "1400 to 1500": [3.5, 0.327, 0.2, 0.13, 8.7], "1500 to 1600": [0.5, 0.166, 0.0, 0.08, 0.9], "1600 to 1700": [0.1, 0.001, 0.0, 0.03, 0.0], "2000 to 2100": [0.1, 0.008, 0.0, 0.02, 0.2]}}, "dielectric_response": {"method": "Perturbation theory in r²SCAN+rVV10 by our DFT code, on a shifted 2×2×2 mesh, with the ions' part from the harmonic modes at Γ. One soft mode can dominate that part in a cell, so these are medians over every cell.", "known_error": "These weren't themselves checked against measurements. In 356 oxide cells both constants were a median 2% above those of a method in VASP, whose static constant erred by about 25% against measured oxides. That one was 1.6 to 1.8 times too high for five of nine films with much La or Zr, and only 0.4 to 0.6 of the four highest measured constants, those of Nb₂O₅, SrTa₂O₆, LaLuO₃ and a bismuth borate.", "electronic_dielectric_constant": 2.13, "static_dielectric_constant": 3.59, "mean_born_charges_e": {"B": 2.23, "O": -1.58, "Si": 3.25}}, "notes_on_the_results": {"caution": ["In these cells, as last relaxed in r²SCAN+rVV10 by our DFT code, boron has only two neighbours within 2 Å at 1 of 96 sites. The learned potential's fast quench often leaves such atoms, which a real glass needn't have. In r²SCAN+rVV10, cells with them typically have a harmonic mode at 1,800 to 2,100 cm⁻¹, which cells without them lack."]}, "run_times": ["r²SCAN+rVV10 relaxation, perturbation theory with a field and Allen–Feldman sums in our DFT code, 6 runs (100 to 103 atoms): 388 to 758 s each on 16 vCPUs (AMD EPYC, Intel Xeon)."]}